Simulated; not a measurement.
{"formula": "Ca2Ag3ZnGa4", "space_group": "P-4m2", "property": "optical response and colour of a metal", "method": {"name": "r²SCAN", "program": "dft", "known_error": "In our tests on 21 metals, its reflectance near 633 nm missed the measured one by 4 percentage points in the median, but by 19 to 28 in copper, TiN and AuAl₂, and in an earlier test by 38 in VN."}, "notes": ["The spectrum is that of independent particles, without local fields or spin–orbit coupling. The free electrons' damping isn't calculated, but taken as 0.1 eV. The transitions between bands are smeared by 0.1 eV, and their lifetimes, which would smooth peaks and dips, are left out.", "A reflectance is a flat surface's at normal incidence, and the colour is that of its mirror reflection in daylight. They and ε are means over polarisations. The film is free-standing and has that mean ε, and the sunlight is AM1.5G. The sphere is far smaller than the wavelength, and a value for a range is a mean over photon energy. The dip is the lowest clear local minimum from 390 to 750 nm, and its place is only rough.", "r²SCAN puts the filled d bands of Ag too high, so any transitions from them begin too low, in a true metal by some tenths of an eV.", "The lowest plasmon is taken as the first energy at which ε₁ rises through zero with an ε₂ under 2, or under 5 if that zero is sharp. The strongest peak of energy loss can lie far higher. Over 8 eV ε₁ often grazes zero, so the plasmon can be many eV wide, and another zero could have counted. Its energy hasn't been tested against measurement."], "structure": {"cell": {"a": 4.249, "c": 11.171}, "sites": [["Ca", "2g", 0, 0.5, 0.2452], ["Ag", "1a", 0, 0, 0], ["Ag", "2g", 0, 0.5, 0.6402], ["Zn", "1b", 0.5, 0.5, 0], ["Ga", "1c", 0.5, 0.5, 0.5], ["Ga", "1d", 0, 0, 0.5], ["Ga", "2g", 0, 0.5, 0.8677]], "relaxed_in": "r²SCAN", "starting_structure": "a calculated one from the Alexandria database"}, "values": {"unscreened_plasma_energy_of_free_electrons_eV": 6.23, "least_unscreened_plasma_energy_over_polarisations_eV": 5.52, "polarisation_of_plasmon_and_onset": "across c", "lowest_plasmon_eV": 11.55, "interband_onset_eV": null, "reflectance_percent": {"450 nm": 55, "550 nm": 71, "633 nm": 71, "650 nm": 73}, "permittivity_at_633_nm": {"ε1": -13, "ε2": 12}, "dip_in_reflectance": {"wavelength_nm": 400, "reflectance_percent": 41}, "interband_ε2": {"0.5 eV": 66, "0.75 eV": 41, "1 eV": 25, "1.25 eV": 18, "1.5 eV": 15, "2 eV": 11, "3 eV": 6.0, "5 eV": 4.3}, "plasmonic_quality_−ε1/ε2_at_633_nm": 1.1, "colour_CIELAB": {"L*": 87, "a*": -5, "b*": 12, "C*": 13}, "sunlight_absorbed_by_an_opaque_piece_percent": 26, "daylight_through_a_10_nm_film_percent": 36, "width_of_hyperbolic_range_eV": 0.0, "absorption_of_a_small_sphere_in_water_um2_per_um3": {"400 to 700 nm": 29, "700 to 1350 nm": 3.6}, "mean_interband_ε2_from_800_to_2500_nm": 30}, "ground_state": {"method": "r²SCAN", "program": "dft", "energy_above_hull_meV_per_atom": 73, "magnetic_order": "none"}, "notes_on_the_results": {"notes": ["The free electrons' plasma energy is 6.23 eV (6.6 across c and 5.5 along c). The plasmon is given for light polarised across c, where the crystal conducts best. With the transitions between bands, the lowest plasmon lies at 11.55 eV, where that polarisation's ε₁ rises through zero and ε₂, with the free electrons' part, is 0.80.", "Up to 8 eV, the mean ε₂ of the transitions between bands has a local peak of 8.7 at 3.6 eV. For light polarised across c, the ε₂ of the transitions between bands is already over 1 at 0.3 eV, the lowest energy that is looked at, so no onset is given. A clear window, in which it stays under 1 just above the plasmon, is looked for only where the plasmon lies under 5 eV.", "At 633 nm, depending on the polarisation, it reflects 74% across c and 67% along c, a contrast of 6 points by the unrounded values.", "Between 0.5 and 5 eV, a small sphere of it in water absorbs with its most prominent peak at 2.80 eV, where its cross-section for each volume is 50 μm² per μm³ and ε is −1.6 + 4.5i for the polarisation that absorbs most. By 5 eV that cross-section has risen further, to 117. The sphere's plasmon needs ε₁ near −3.5 and a small ε₂.", "From 2.91 eV to 3.57 eV, ε₁ is negative for one polarisation and positive for another. But to count as hyperbolic it has to be larger in size than ε₂ in both, and no such range is 0.05 eV wide. Within that stretch it comes nearest at 3.04 eV, where ε is −2.5 + 6.3i across c and 1.3 + 6.9i along c."]}, "run_times": {"this_property": ["r²SCAN single point with independent-particle optics (10 atoms, 294 k-points, 147-point k-mesh for the optics, 143 bands, k·p interpolation between the k-points): 1.8 min on 4 vCPUs (AMD EPYC)."]}}